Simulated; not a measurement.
{"step": "AlH2F* → AlHF* + H*", "face": "Rh(111)", "about": "Part of a network of reactions for the thermal atomic layer deposition of Rh on itself. The slab was cut from the crystal at rev-vdW-DF2's lattice (a = 3.811 Å), and is 6.6 Å thick, with its lowest 50% of atoms held. In rev-vdW-DF2's tests of this slab with Cl, CO and an adatom, a finer k-mesh than the energies' moved an energy of adsorption by up to 0.01 eV (0.6%), a wider cell (where the site was the same) by 0.04 eV (2.1%), and more held layers by 0.06 eV (3.0%), where the percentages are of those energies' mean size. The clean slab has no moment in rev-vdW-DF2, but r²SCAN+rVV10 has a magnetic state that is 3 meV an atom lower, which isn't used.", "method": "Plane-wave PAW DFT in our DFT code. rev-vdW-DF2 made the structures and vibrations, from starts that learned potentials proposed, and r²SCAN+rVV10, optB88-vdW and RPBE are single points on those structures. optB88-vdW is close kin to rev-vdW-DF2, so their agreement shows little, and RPBE has no dispersion, so it binds large fragments too weakly. A star marks what is adsorbed. Each fragment is alone in its cell on a clean face, where a film that grows is crowded and rough. Energies are electronic, with no zero-point energy unless they say so. The slab is Rh64, with its lowest 32 atoms held, in a cell of 1.01 nm² by 22.5 Å, with a dipole correction. Its k-mesh is 2×2 shifted for structures and 3×3 shifted for energies, which are extrapolated from a Gaussian smearing of 0.2 eV. Each energy had a search for lower electronic states. rev-vdW-DF2's also tested for a magnet, and the other methods have spin only where it found one. Wavenumbers are with the slab held still, so by the reduced mass the stretch of a bond to one of its atoms is too low, by up to about half where that atom is much the lighter. Reactants and products are each at their lowest found, and apart, from runs that aren't among those timed here. Free molecules and solids were relaxed in rev-vdW-DF2 too, in cells and meshes of their own, and each method has one cutoff for them and the slab. Atoms count as bonded within 1.22 times the sum of their covalent radii plus 0.1 Å, and hollows of different stacking aren't told apart.", "search": "The learned potential PET-MAD began 18 scans and 40 guesses with the bonds half made, and refined the lowest, which it also tried at 24 other places. Another learned potential climbed from 32 copies of the lowest tops. DFT tried 2 of the lowest paths, and a lower one may exist. Moves between sites and conformers are taken to be faster than the step. One calculator jumped between all these structures, which is the likely cause of any warning on its trajectory's energy.", "known_errors": ["Against 15 barriers of small molecules on Ru, Rh, Ir and NiAl, derived from measurements (three are those of functionals that match molecular beams, one of them RPBE), the mean absolute error was 0.41 eV (46% of the mean size) in rev-vdW-DF2, 0.50 (55%) in r²SCAN+rVV10, 0.35 (39%) in optB88-vdW and 0.16 (18%) in RPBE. On average rev-vdW-DF2 put the 7 from the gas 0.56 eV (77%) too low, the 5 splittings on the surface 0.29 eV (31%) too low and the 3 recombinations 0.28 eV (22%) too high. In rev-vdW-DF2, 29 differences between them of over 0.2 eV (0.87 on average) were 58% off, and 86% had the right sign. So rev-vdW-DF2 missed our pass mark (0.2 eV and 25%, with differences under 50% off and 85% right in sign). RPBE met it. Trends between faces are barely tested. No measured case had a halogen, a precursor or a large ligand, or was on Mo or a silicide.", "In all 26 whole reactions that were checked against tabulated enthalpies (of metal halides, carbonyls and RuO₄), all four methods put the way from the gaseous precursor to the film too far uphill, by a mean 1.6 to 1.9 eV a molecule (47% to 57% of the mean size). Their spread doesn't show this error, and how it's shared among the steps is unknown.", "A random 162 steps were searched again on PET-MAD alone, about three times as hard and from another seed. In rev-vdW-DF2 its top was over 0.1 eV lower (about 14% of a typical barrier) in 24, and that much higher in 11. Only 10 of the lower ones were converged saddles that lead to the products, and those were at most 0.5 eV lower.", "As a test of the program alone, VASP made r²SCAN+rVV10 single points on the same structures for 1099 steps of smaller fragments without spin. Its barriers differed from our DFT code's by a mean 0.004 eV (0.6% of their mean size), and by at most 0.03."], "outcome": "The top is a saddle that was converged on DFT's forces, with a negative curvature along its mode. DFT relaxations from its two sides gave the structures before and after it. Those could stop at 0.05 eV/Å, so either may be a shelf and no true minimum. The Al–H distance is already 2.05 Å in the minimum before this saddle, as such a bond is stretched in the reactant too.", "top_above_the_reactants_eV": {"rev-vdW-DF2": 0.03, "r²SCAN+rVV10": 0.04, "optB88-vdW": 0.04, "RPBE": 0.04, "range": "0.01 eV, of values near zero (0.01 eV without RPBE)"}, "top_above_the_free_molecule_eV": {"rev-vdW-DF2": -3.54, "r²SCAN+rVV10": -4.07, "optB88-vdW": -3.39, "RPBE": -2.91, "range": "1.16 eV, 33% of their mean size (0.68 eV without RPBE)", "signs": "agree"}, "reaction_energy_eV": {"rev-vdW-DF2": -0.07, "r²SCAN+rVV10": -0.03, "optB88-vdW": -0.04, "RPBE": -0.04, "range": "0.04 eV, of values near zero (0.04 eV without RPBE)", "signs": "too near zero to tell"}, "rates": {"about": "By transition-state theory, at kT/h over the highest in free energy of the top and the two sides, with no tunnelling, diffusion or count of equivalent paths. Where two fragments meet, a constant is per site, and is to be multiplied by both coverages. The adsorbate's atoms vibrate harmonically on a rigid slab, with imaginary modes and those under 50 cm⁻¹ raised to that, which understates the entropy of what is loosely bound.", "°C": [200, 300, 400], "forward": "In every method its free energy only falls, so it's at the theory's ceiling of kT/h, about 1e13 per s.", "backward": {"rev-vdW-DF2_zero_point_change_to_the_top_eV": -0.03, "rev-vdW-DF2_prefactor_over_the_top_at_300_°C_per_s": "2.4e+13", "log10_rate_constant_per_s": {"rev-vdW-DF2": [12.3, 12.5, 12.7], "r²SCAN+rVV10": [12.7, 12.8, 13.0], "optB88-vdW": [12.5, 12.7, 12.9], "RPBE": [12.5, 12.7, 12.9], "range": [0.4, 0.3, 0.3], "range_without_RPBE": [0.4, 0.3, 0.3]}}, "from_the_gas": {"about": "Of an ideal gas that is trapped at every collision, and then either leaves or takes this step, on 15 sites a nm².", "collisions_per_site_and_s_at_10_Pa": [12000.0, 11000.0, 9800.0], "log10_chance_per_collision": {"rev-vdW-DF2": [0.0, 0.0, 0.0], "r²SCAN+rVV10": [0.0, 0.0, 0.0], "optB88-vdW": [0.0, 0.0, 0.0], "RPBE": [0.0, 0.0, 0.0], "range": [0.0, 0.0, 0.0], "range_without_RPBE": [0.0, 0.0, 0.0]}}}, "in_rev-vdW-DF2": {"apart": {"AlH2F*": "Al to 3 Rh; H to 1 Rh (×2)", "AlHF*": "Al to 3 Rh; H to 1 Rh", "H*": "H to 3 Rh"}, "along_the_path": {"before": {"eV_against_the_top_on_the_structures_mesh": -0.02, "parting_Al1–H3_Å": 2.05, "bonded": "Al to 3 Rh; H to 1 Rh (×2)"}, "top": {"eV_against_the_top_on_the_structures_mesh": 0.0, "parting_Al1–H3_Å": 2.42, "bonded": "Al to 3 Rh; H to 1 Rh (×2)"}, "after": {"eV_against_the_top_on_the_structures_mesh": -0.15, "parting_Al1–H3_Å": 3.26, "bonded": "Al to 3 Rh; H to 3 Rh; H to 1 Rh"}}, "at_the_top": {"bonds_to_the_slab_Å": {"Al1–Rh(s)": [2.42, 2.45, 2.47], "H3–Rh(s)": [1.61], "H4–Rh(s)": [1.61]}, "own_bonds_Å": {"Al1–F2": 1.66}, "bader_charge_e": 0.96, "bader_charges_e": {"Al1": 2.14, "F2": -0.87, "H3": -0.11, "H4": -0.21}, "work_function_eV": {"clean": 5.43, "with_it": 5.82}, "d_band_centre_of_the_bonded_atoms_when_clean_eV": -1.77, "largest_move_of_a_slab_atom_Å": 0.14, "wavenumbers_cm-1": "358i 83 90 110 179 204 258 280 509 839 1840 1852", "structure_Å": "Al1 0.00 0.00 1.92; F2 -0.10 0.02 3.57; H3 0.21 2.37 1.49; H4 1.78 -0.99 1.69; Rh(s) -1.37 -0.83 0.03; Rh(s) 1.43 -0.84 0.12; Rh(s) 0.03 1.59 0.09"}}, "notes": ["No barrier was sought between the gas and its adsorbed state."], "doubts": ["Some of these results are doubtful; see the notes after them."], "notes_on_the_results": {"doubts": ["AlH2F* is 1.18 eV higher in rev-vdW-DF2 in the lowest pose found with no bond past the usual limit.", "AlHF* is 1.21 eV higher in rev-vdW-DF2 in the lowest pose found with no bond past the usual limit."]}, "run_times": ["a search for a fragment's poses with the learned potential PET-MAD (68 atoms): 165 s on 16 vCPUs (AMD EPYC).", "a search for a step's saddles with the learned potential PET-MAD (68 atoms): 437 s on 16 vCPUs (AMD EPYC).", "rev-vdW-DF2 search for a saddle and its ends in our DFT code, with the learned potential PET-MAD choosing the steps, 4 runs (68 atoms): 124 to 418 s each on 16 vCPUs (AMD EPYC, Intel Xeon).", "rev-vdW-DF2 relaxation of a slab in our DFT code (64 atoms): 27 s on 16 vCPUs (AMD EPYC).", "rev-vdW-DF2 single point on a slab in our DFT code, with a search for lower electronic states, 3 runs (64 to 68 atoms): 21 to 548 s each on 16 vCPUs (AMD EPYC, Intel Xeon).", "r²SCAN+rVV10 single point on a slab in our DFT code, with a search for lower electronic states, 2 runs (64 to 68 atoms): 103 to 219 s each on 16 vCPUs (AMD EPYC).", "optB88-vdW single point on a slab in our DFT code, with a search for lower electronic states, 2 runs (64 to 68 atoms): 43 to 126 s each on 16 vCPUs (AMD EPYC).", "RPBE single point on a slab in our DFT code, with a search for lower electronic states, 2 runs (64 to 68 atoms): 26 to 94 s each on 16 vCPUs (AMD EPYC).", "searches for saddles and their ends with a learned potential, and not DFT (68 atoms): 17 s on one shared H100.", "rev-vdW-DF2 force constants of an adsorbate by finite differences in our DFT code (68 atoms): 397 s on 16 vCPUs (Intel Xeon)."]}